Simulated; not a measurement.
{"fragment": "SiCl3OH", "formula": "SiHOCl3", "face": "CsCl-type RuSi(110)", "about": "Part of a network of reactions for the thermal atomic layer deposition of RuSi on itself. The slab was cut from the crystal at rev-vdW-DF2's lattice (a = 2.931 Å), and is 6.3 Å thick, with its lowest 50% of atoms held and Ru and Si outermost. In rev-vdW-DF2 it had the lowest surface energy of 8 endings of 5 low-index faces that aren't polar, each in its smallest cell, at chemical potentials midway between those of the film's equilibria with its two neighbouring solids. In rev-vdW-DF2's tests of this slab with Cl, CO and an adatom, a finer k-mesh than the energies' moved an energy of adsorption by up to 0.03 eV (1.5%), a wider cell (where the site was the same) by 0.02 eV (1.1%), and more held layers by 0.04 eV (2.2%), where the percentages are of those energies' mean size. The film is taken to be this form of the crystal, though it may grow in another, or be amorphous.", "method": "Plane-wave PAW DFT. rev-vdW-DF2 made the structures and vibrations, from starts that learned potentials proposed, and r²SCAN+rVV10, optB88-vdW and RPBE are single points on those structures. optB88-vdW is close kin to rev-vdW-DF2, so their agreement shows little, and RPBE has no dispersion, so it binds large fragments too weakly. A star marks what is adsorbed. Each fragment is alone in its cell on a clean face, where a film that grows is crowded and rough. Energies are electronic, with no zero-point energy unless they say so. The slab is Ru32Si32, with its lowest 32 atoms held, in a cell of 0.97 nm² by 25 Å, with a dipole correction. Its k-mesh is 2×2 shifted for structures and 3×3 for energies, which are extrapolated from a Gaussian smearing of 0.2 eV. Each energy had a search for lower electronic states. rev-vdW-DF2's also tested for a magnet, and the other methods have spin only where it found one. Free molecules and solids were relaxed in rev-vdW-DF2 too, in cells and meshes of their own, and each method has one cutoff for them and the slab. Atoms count as bonded within 1.22 times the sum of their covalent radii plus 0.1 Å, and hollows of different stacking aren't told apart. Wavenumbers are with the slab held still, so by the reduced mass the stretch of a bond to one of its atoms is too low, by up to about half where that atom is much the lighter.", "search": "The learned potential PET-MAD relaxed 112 starts, which were made by bringing the free molecule down onto the face, so a form that lies behind a barrier isn't among them. It then tried 96 changes to the lowest. Another learned potential relaxed 144 more starts. DFT relaxed 5 of the proposed structures.", "known_errors": ["Against 9 binding energies of H, O and small molecules on Ru, Rh and Ir, derived from measurements, the mean absolute error was 0.33 eV (29% of the mean size) in rev-vdW-DF2, 0.49 (43%) in r²SCAN+rVV10, 0.33 (29%) in optB88-vdW and 0.29 (25%) in RPBE. In rev-vdW-DF2, all of them were too strong. RPBE's error is mostly that of NH₃ and two alkanes, which it binds too weakly or not at all. In rev-vdW-DF2, 7 differences between them of over 0.2 eV (0.61 on average) were 25% off, and 100% had the right sign. So rev-vdW-DF2 missed our pass mark (0.2 eV and 25%, with differences under 50% off and 85% right in sign). Trends between faces are barely tested. No measured case had a halogen, a precursor or a large ligand, or was on Mo or a compound.", "A random 75 early fragments were searched again, about three times as hard and from another seed. In rev-vdW-DF2 that found a state over 0.1 eV lower (3% of a mean formation energy) in 6 of them, by at most 0.8 eV. The larger ones among them had had about 50 to 65 starts on PET-MAD, where later ones have 112."], "adsorption_energy_eV": {"reaction": "SiCl3OH(g) → SiCl3OH*", "rev-vdW-DF2": -0.57, "r²SCAN+rVV10": -0.72, "optB88-vdW": -0.6, "RPBE": 0.46, "range": "1.18 eV, 201% of their mean size (0.15 eV without RPBE)", "signs": "differ, but only by RPBE's"}, "formation_energy_eV": {"reaction": "H2O(g) + SiH4(g) + 3 HCl(g) → SiCl3OH* + 4 H2(g)", "rev-vdW-DF2": -3.85, "r²SCAN+rVV10": -4.2, "optB88-vdW": -4.0, "RPBE": -2.37, "range": "1.83 eV, 51% of their mean size (0.35 eV without RPBE)", "signs": "agree"}, "desorption": {"about": "Whole, by detailed balance with an ideal gas, assuming that every collision sticks with no barrier, on 15 sites a nm². It may react sooner. The adsorbate's atoms vibrate harmonically on a rigid slab, with imaginary modes and those under 50 cm⁻¹ raised to that, which understates the entropy of what is loosely bound.", "°C": [200, 300, 400], "rev-vdW-DF2_zero_point_change_on_adsorbing_eV": 0.01, "free_energy_of_adsorption_at_10_Pa_eV": {"rev-vdW-DF2": [0.73, 1.0, 1.25], "r²SCAN+rVV10": [0.59, 0.85, 1.11], "optB88-vdW": [0.7, 0.96, 1.22]}, "log10_rate_constant_per_s": {"rev-vdW-DF2": [11.6, 12.5, 13.1], "r²SCAN+rVV10": [10.1, 11.2, 12.0], "optB88-vdW": [11.3, 12.2, 12.9], "range": [1.5, 1.3, 1.1]}, "unbound_at_this_structure_or_too_weakly_bound_for_a_rate_in": ["RPBE"]}, "in_rev-vdW-DF2": {"bonded": "Cl to 1 Ru (×2)", "bonds_to_the_slab_Å": {"Cl4–Ru(s)": [2.73], "Cl6–Ru(s)": [2.73]}, "own_bonds_Å": {"O1–H2": 0.99, "O1–Si3": 1.61, "Si3–Cl4": 2.08, "Si3–Cl5": 2.02, "Si3–Cl6": 2.08}, "bader_charge_e": -0.02, "bader_charges_e": {"O1": -1.41, "H2": 0.57, "Si3": 2.95, "Cl4": -0.71, "Cl5": -0.71, "Cl6": -0.71}, "work_function_eV": {"clean": 5.14, "with_it": 4.76}, "d_band_centre_of_the_bonded_atoms_when_clean_eV": -1.33, "largest_move_of_a_slab_atom_Å": 0.1, "wavenumbers_cm-1": "32 34 48 68 68 76 161 175 214 251 275 330 412 505 587 809 961 3352", "poses_and_their_eV_above_it_on_the_structures_mesh": [["Cl to 1 Ru (×2)", 0.0], ["Cl to 1 Ru", 0.06], ["no bond to the slab", 0.1]], "structure_Å": "O1 0.00 0.00 3.26; H2 -0.32 0.23 2.35; Si3 1.30 -0.92 3.48; Cl4 3.03 -0.11 2.65; Cl5 1.60 -1.13 5.47; Cl6 1.12 -2.82 2.65; Ru(s) 2.91 -0.25 -0.07; Ru(s) 1.20 -2.66 -0.07"}, "run_times": ["a search for a fragment's poses with the learned potential PET-MAD (70 atoms): 484 s on 16 vCPUs (AMD EPYC).", "relaxations with a learned potential, and not DFT (70 atoms): 20 s on one shared H100.", "rev-vdW-DF2 relaxation of a slab, 6 runs (64 to 70 atoms): 22 to 211 s each on 16 vCPUs (AMD EPYC).", "rev-vdW-DF2 single point on a slab, with a search for lower electronic states, 4 runs (64 to 70 atoms): 13 to 307 s each on 16 vCPUs (AMD EPYC).", "r²SCAN+rVV10 single point on a slab, with a search for lower electronic states, 2 runs (64 to 70 atoms): 79 to 151 s each on 16 vCPUs (AMD EPYC).", "optB88-vdW single point on a slab, with a search for lower electronic states, 2 runs (64 to 70 atoms): 22 to 54 s each on 16 vCPUs (AMD EPYC).", "RPBE single point on a slab, with a search for lower electronic states, 2 runs (64 to 70 atoms): 19 to 36 s each on 16 vCPUs (AMD EPYC).", "rev-vdW-DF2 force constants of an adsorbate by finite differences in the DFT code (70 atoms): 454 s on 16 vCPUs (AMD EPYC)."]}